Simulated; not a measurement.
{"formula": "Nb2Te3S", "space_group": "P3m1", "property": "band gap", "method": {"name": "HSE06, without phonons or spin–orbit coupling", "program": "dft", "known_error": "In our tests HSE06 left no gap in two magnets that are measured to have one of about 1 eV or more."}, "notes": ["The calculation keeps the crystal's symmetry, so it could miss a gap that needs orbitals or charges to order, or atoms to pair.", "Spin–orbit coupling, which is left out, can open a gap in a partly filled 4d or 5d shell.", "An atomic sphere holds only a third to three quarters of a 4d or 5d ion's spin.", "The remaining notes are on the crystal's structure and ground state.", "r²SCAN+rVV10 can give a metal moments that are too large, or that the real one lacks, and can choose the wrong order."], "caution": "The crystal's structure or ground state is in some doubt; see the notes after the results.", "structure": {"cell": {"a": 3.606, "c": 13.649}, "sites": [["Nb", "1a", 0, 0, 0], ["Nb", "1a", 0, 0, 0.462], ["Te", "1b", "1/3", "2/3", 0.136], ["Te", "1b", "1/3", "2/3", 0.8635], ["Te", "1c", "2/3", "1/3", 0.6026], ["S", "1c", "2/3", "1/3", 0.3607]], "relaxed_in": "r²SCAN+rVV10", "starting_structure": "a calculated one from the Open Quantum Materials Database"}, "values": {"band_gap_eV": 0.0, "sizes_of_the_largest_moments_within_atomic_spheres_μB": {"Nb": 0.66}}, "ground_state": {"method": "r²SCAN+rVV10", "program": "dft", "energy_above_hull_meV_per_atom": 61, "band_gap_eV": 0.0, "band_gap_with_spin_orbit_eV": 0.0, "magnetic_order": "ferromagnetic", "kind_of_order_is_decided_in_this_method": false}, "notes_on_the_results": {"notes": ["It isn't counted as a half-metal in HSE06: the minority spin has a gap of 0.33 eV, but the Fermi level lies at or beyond its upper edge.", "The remaining notes are on the crystal's structure and ground state.", "The magnetic order is undecided, since the lowest states are too close to rank with confidence."]}, "run_times": {"this_property": ["HSE06 single point with band energies, 3 runs (6 atoms, 144 k-points, spin-polarised): from 46 s (bands at 1 k-point) to 91 s (bands at 4 k-points) on 16 vCPUs (AMD EPYC), summing to 3.4 min.", "PBEsol+U single point, 6 runs (6 atoms, 36 k-points, spin-polarised): 6 to 11 s each on 4 vCPUs (AMD EPYC), summing to 53 s.", "PBEsol+U search for the lowest filling of the orbitals (6 atoms, 36 k-points, spin-polarised, light settings): 16 s on 4 vCPUs (AMD EPYC).", "Together these used 60 vCPU-minutes."]}}